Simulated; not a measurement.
{"material": "Au(001) on BaO-ended BaZrO₃(001) (cubic perovskite structure)", "family": "metal films on oxides and halides", "design": {"metal": "Au(001)", "substrate": "BaZrO3(001):BaO"}, "interface": "Au(001) on BaO-ended BaZrO₃(001) (cubic perovskite structure)", "metal_structure": "fcc", "model": "A clean film on a clean face, at 0 K. It is strained to a common cell with at least six of its atoms to a layer, and never to a smaller one or a multiple of that, even where the two lattices match, so it usually meets the face at many different sites. The work of adhesion is the work to part them, or twice the metal's surface energy if that is less. The contact angle follows from it by the Young–Dupré equation.", "method": "r²SCAN+rVV10 with PAW at 450 eV, in the DFT code. The learned potential PET-MAD searched for the face's reconstruction and the film's placing, and DFT relaxed the lowest that it found, with the ceramic's lower half held and the film's outer layers rigid. There is no dipole correction. Each material's crystal and surface energy, and an insulator's band edges, were calculated once beforehand, and aren't among this design's timed runs.", "check_against_measurements": {"summary": "The work of adhesion was compared with published wetting, mostly read at second hand (Harding 1970, Ogino 1973, Li 1992, Gladkikh 2015, and others). Nearly all is of liquid drops, whose works were divided by 0.78, the median ratio of the liquids' measured tensions to the calculated surface energies. On 46 pairs, changes were 0.73 J/m² off, against 0.84 for predicting none, but changes of substrate alone were no better than predicting none, and Fe, Co and Ni on silica came out about 1 J/m² too low. So the least change is supported only for a change of metal. A single contact angle, fitted to all pairs, does better, at 0.60. Pairs that reacted in the laboratory were left out, though some are allowed here, such as Ti on MgO. The angle was not scored, and the height and the barrier are unchecked. Three pairs that were found later, on Y₂O₃ and BaTiO₃, were missed by 0.4 to 0.6 J/m², and leave those figures nearly as they are. Only 16 of the listed crystals were compared, so the rest are unchecked, as are films of Sb, Bi and compounds.", "properties": {"work of adhesion": {"bar": "missed, with an error in a change of 0.73 J/m² where at most 0.45 was allowed, and 73% of signs right where 80% were needed", "least_change_taken_as_resolved": "0.8 J/m²"}}, "failed": {"a work of adhesion's change between two substrates": "an error in a change of 0.68 J/m², against a bar of 0.45 and 0.60 for predicting no change"}}, "work_of_adhesion_J_per_m2": 0.9, "work_to_part_J_per_m2": 0.9, "work_to_part_before_sides_relax_J_per_m2": 1.22, "work_to_part_by_PET_MAD_J_per_m2": 0.52, "given_back_as_sides_relax_J_per_m2": {"film": 0.28, "ceramic": 0.04}, "contact_angle_degrees": 111, "metal_surface_energy_J_per_m2": 1.39, "ceramic_surface_energy_mean_of_both_faces_J_per_m2": 1.36, "first_layer_above_highest_ceramic_atom_angstrom": 2.67, "first_layer_to_nearest_ceramic_atom": {"Au–Ba": {"least_angstrom": 3.23, "mean_angstrom": 3.43, "film_atoms": 10, "film_atoms_near_the_least": 8, "near_means_within_angstrom": 0.35}, "Au–O": {"least_angstrom": 2.24, "mean_angstrom": 3.12, "film_atoms": 10, "film_atoms_near_the_least": 4, "near_means_within_angstrom": 0.35}, "Au–Zr": {"least_angstrom": 4.3, "mean_angstrom": 5.01, "film_atoms": 10, "film_atoms_near_the_least": 4, "near_means_within_angstrom": 0.35}}, "in_the_top_angstrom_of_a_cell_of_the_bare_face": "1 O and 1 Ba", "area_angstrom2": 87.9, "film_principal_strains": [0.0227, 0.0227], "angle_as_laid_between_film_shortest_in_plane_bond_and_face_shortest_repeat_degrees": 8.1, "k_mesh": [3, 3, 1], "electron_barrier_with_HSE06_edges_eV": 2.34, "ceramic_HSE06_gap_on_its_mesh_eV": 4.71, "barrier_range_over_the_middle_atoms_eV": 0.71, "barrier_definition": "The bulk's HSE06 conduction edge, lined up on the electrostatic potential at the slab's middle atoms, less the slab's r²SCAN+rVV10 Fermi level. The range is the span of those atoms' line-ups. That span is between single sites of a thin, relaxed slab, and isn't the mean's error. In 173 test designs the innermost atoms alone moved the mean by at most about 0.25 eV.", "bulk_HSE06_and_r2SCAN_edges_seconds_on_16_CPUs": 10, "structure_relaxed_by_PET_MAD": {"cell_angstrom": [[4.193, 8.387, 0.0], [-8.387, 4.193, 0.0], [0.0, 0.0, 26.147]], "elements": ["Ba", "Ba", "Ba", "Ba", "Ba", "O", "O", "O", "O", "O", "Zr", "Zr", "Zr", "Zr", "Zr", "O", "O", "O", "O", "O", "O", "O", "O", "O", "O", "Ba", "Ba", "Ba", "Ba", "Ba", "O", "O", "O", "O", "O", "Zr", "Zr", "Zr", "Zr", "Zr", "O", "O", "O", "O", "O", "O", "O", "O", "O", "O", "Au", "Au", "Au", "Au", "Au", "Au", "Au", "Au", "Au", "Au", "Au", "Au", "Au", "Au", "Au", "Au", "Au", "Au", "Au", "Au", "Au", "Au", "Au", "Au", "Au", "Au", "Au", "Au", "Au", "Au", "Au", "Au", "Au", "Au", "Au", "Au", "Au", "Au", "Au", "Au"], "positions_angstrom": [[-4.227, 4.17, 11.637], [-4.194, 8.377, 11.638], [-0.008, 0.029, 11.616], [-0.016, 4.186, 11.615], [0.008, 8.399, 11.621], [-2.084, 2.014, 11.694], [-2.023, 6.386, 11.729], [-1.992, 10.463, 11.689], [-6.335, 6.314, 11.674], [2.01, 6.287, 11.756], [-2.1, 2.094, 9.672], [-2.095, 6.3, 9.683], [-2.093, 10.481, 9.68], [-6.293, 6.292, 9.678], [2.088, 6.287, 9.67], [-4.187, 2.094, 9.585], [-4.183, 6.282, 9.658], [-4.203, 10.482, 9.693], [-0.006, 2.102, 9.589], [0.003, 6.276, 9.595], [-2.097, 4.198, 9.686], [-2.106, 8.385, 9.587], [-6.293, 4.191, 9.625], [2.111, 4.206, 9.62], [2.101, 8.372, 9.611], [-4.193, 4.193, 7.491], [-4.193, 8.387, 7.491], [0.0, 0.0, 7.491], [0.0, 4.193, 7.491], [0.0, 8.387, 7.491], [-2.097, 2.097, 7.491], [-2.097, 6.29, 7.491], [-2.097, 10.483, 7.491], [-6.29, 6.29, 7.491], [2.097, 6.29, 7.491], [-2.096, 2.097, 5.516], [-2.096, 6.29, 5.516], [-2.096, 10.483, 5.516], [-6.29, 6.29, 5.516], [2.097, 6.29, 5.516], [-0.0, 10.483, 5.502], [-4.194, 6.29, 5.502], [-4.194, 10.483, 5.502], [-0.0, 2.097, 5.502], [-0.0, 6.29, 5.502], [-2.097, 4.193, 5.5], [-2.097, 8.386, 5.5], [-6.29, 4.193, 5.5], [2.096, 4.193, 5.5], [2.096, 8.386, 5.5], [-3.01, 15.989, 14.63], [-3.394, 13.108, 14.743], [-3.805, 10.199, 14.638], [-0.156, 15.622, 14.727], [-5.99, 16.455, 14.636], [-6.306, 13.652, 14.408], [-6.602, 10.538, 14.114], [-0.503, 12.734, 14.812], [-9.38, 14.107, 14.486], [-5.774, 19.287, 14.266], [-1.396, 17.418, 16.546], [-1.781, 14.412, 16.695], [-2.215, 11.397, 16.671], [-2.5, 8.462, 16.533], [-4.24, 17.825, 16.44], [-4.74, 14.811, 16.613], [-5.291, 11.878, 16.488], [-7.129, 18.165, 16.628], [-7.648, 15.071, 16.585], [-8.086, 12.17, 16.102], [-3.032, 16.055, 18.596], [-3.452, 13.12, 18.596], [-3.871, 10.184, 18.596], [-0.097, 15.635, 18.596], [-5.967, 16.474, 18.596], [-6.387, 13.539, 18.596], [-6.806, 10.604, 18.596], [-0.516, 12.7, 18.596], [-9.322, 13.958, 18.596], [-5.548, 19.409, 18.596], [-1.355, 17.313, 20.647], [-1.774, 14.378, 20.647], [-2.193, 11.442, 20.647], [-2.613, 8.507, 20.647], [-4.29, 17.732, 20.647], [-4.709, 14.797, 20.647], [-5.129, 11.862, 20.647], [-7.225, 18.151, 20.647], [-7.645, 15.216, 20.647], [-8.064, 12.281, 20.647]]}, "structure_relaxed_by_DFT": {"cell_angstrom": [[4.193, 8.387, 0.0], [-8.387, 4.193, 0.0], [0.0, 0.0, 26.147]], "elements": ["Ba", "Ba", "Ba", "Ba", "Ba", "O", "O", "O", "O", "O", "Zr", "Zr", "Zr", "Zr", "Zr", "O", "O", "O", "O", "O", "O", "O", "O", "O", "O", "Ba", "Ba", "Ba", "Ba", "Ba", "O", "O", "O", "O", "O", "Zr", "Zr", "Zr", "Zr", "Zr", "O", "O", "O", "O", "O", "O", "O", "O", "O", "O", "Au", "Au", "Au", "Au", "Au", "Au", "Au", "Au", "Au", "Au", "Au", "Au", "Au", "Au", "Au", "Au", "Au", "Au", "Au", "Au", "Au", "Au", "Au", "Au", "Au", "Au", "Au", "Au", "Au", "Au", "Au", "Au", "Au", "Au", "Au", "Au", "Au", "Au", "Au", "Au"], "positions_angstrom": [[-4.184, 4.256, 11.58], [-4.242, 8.396, 11.595], [0.055, 0.003, 11.582], [-0.001, 4.133, 11.593], [-0.015, 8.406, 11.558], [-2.083, 2.005, 11.716], [-2.115, 6.391, 11.708], [-2.015, 10.486, 11.701], [-6.302, 6.291, 11.628], [2.006, 6.273, 11.717], [-2.094, 2.086, 9.638], [-2.098, 6.305, 9.635], [-2.088, 10.489, 9.626], [-6.289, 6.294, 9.645], [2.081, 6.29, 9.637], [-4.187, 2.103, 9.608], [-4.181, 6.289, 9.609], [-4.196, 10.487, 9.685], [-0.014, 2.1, 9.602], [-0.008, 6.289, 9.607], [-2.098, 4.195, 9.692], [-2.1, 8.396, 9.599], [-6.292, 4.183, 9.603], [2.1, 4.209, 9.606], [2.095, 8.381, 9.609], [-4.193, 4.193, 7.491], [-4.193, 8.387, 7.491], [0.0, 0.0, 7.491], [0.0, 4.193, 7.491], [0.0, 8.387, 7.491], [-2.097, 2.097, 7.491], [-2.097, 6.29, 7.491], [-2.097, 10.483, 7.491], [-6.29, 6.29, 7.491], [2.097, 6.29, 7.491], [-2.096, 2.097, 5.516], [-2.096, 6.29, 5.516], [-2.096, 10.483, 5.516], [-6.29, 6.29, 5.516], [2.097, 6.29, 5.516], [-0.0, 10.483, 5.502], [-4.194, 6.29, 5.502], [-4.194, 10.483, 5.502], [-0.0, 2.097, 5.502], [-0.0, 6.29, 5.502], [-2.097, 4.193, 5.5], [-2.097, 8.386, 5.5], [-6.29, 4.193, 5.5], [2.096, 4.193, 5.5], [2.096, 8.386, 5.5], [-3.345, 16.219, 14.718], [-3.605, 13.252, 14.724], [-4.246, 10.48, 14.683], [-0.465, 15.978, 14.704], [-6.128, 16.704, 14.68], [-6.223, 14.041, 13.934], [-6.915, 10.512, 13.892], [-0.592, 13.088, 14.724], [-10.014, 14.829, 13.915], [-6.28, 19.346, 13.932], [-1.675, 17.661, 16.522], [-2.003, 14.605, 16.577], [-2.324, 11.572, 16.491], [-2.591, 8.728, 16.291], [-4.411, 18.553, 16.125], [-5.015, 14.932, 16.515], [-6.032, 12.217, 16.097], [-7.294, 18.476, 16.506], [-7.905, 15.089, 16.238], [-8.538, 12.697, 14.921], [-3.238, 16.284, 18.403], [-3.658, 13.348, 18.403], [-4.077, 10.413, 18.403], [-0.303, 15.864, 18.403], [-6.174, 16.703, 18.403], [-6.593, 13.768, 18.403], [-7.012, 10.832, 18.403], [-0.722, 12.929, 18.403], [-9.528, 14.187, 18.403], [-5.754, 19.638, 18.403], [-1.561, 17.542, 20.453], [-1.98, 14.606, 20.453], [-2.4, 11.671, 20.453], [-2.819, 8.736, 20.453], [-4.496, 17.961, 20.453], [-4.916, 15.026, 20.453], [-5.335, 12.09, 20.453], [-7.432, 18.38, 20.453], [-7.851, 15.445, 20.453], [-8.27, 12.51, 20.453]]}, "run_times": ["search of a film's placings with PET-MAD (90 atoms): 94 s on 16 vCPUs (AMD EPYC).", "r²SCAN+rVV10 relaxation of a slab, 5 runs (40 to 90 atoms): 74 to 1,289 s each on 16 vCPUs (AMD EPYC, Intel Xeon).", "r²SCAN+rVV10 levels of a slab (90 atoms): 189 s on 16 vCPUs (Intel Xeon)."]}